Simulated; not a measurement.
{"subject": "Diffusion of one Rh adatom on Si(111), with one CH₃ on each top Si atom", "series": ["Adatoms on Si(111), with one CH₃ on each top Si atom, in which the adatom changes"], "substrate": "The cell has C₉H₃₆Si₅₄ and one adatom, in 11.53 × 11.53 Å at 120°, and is 26.4 Å high. The slab was cut from the bulk crystal, with 3 bilayers and an H-capped back. The lowest bilayer and its H are held. Its lattice constants are r²SCAN+rVV10's. The clean slab was relaxed in each semilocal method, also from one random shake, which found nothing lower by over 0.02 eV.", "method": {"r²SCAN+rVV10": "Plane-wave PAW in the DFT code, with a cutoff of 510 eV (the middle of a smooth one), 2 × 2 k-points centred on Γ, Gaussian smearing of 0.01 eV extrapolated to zero, and a dipole correction. Spin is collinear, with a free moment. Each site and saddle is converged to 0.03 eV/Å on DFT's own forces, and each saddle's DFT curvature along its path is negative or nearly zero, unless a doubt says otherwise. Forces had an SCF tolerance of 1e-6 eV an atom, which is looser than the default. Each energy had the default, and the program's search for lower electronic states.", "rev-vdW-DF2": "Converged in the same way in the same cell, with a cutoff of 510 eV. Its points began at r²SCAN+rVV10's, and it had no search of its own for other sites or paths.", "PBEsol": "Converged in the same way in the same cell, with a cutoff of 510 eV. Its points began at r²SCAN+rVV10's, and it had no search of its own for other sites or paths.", "HSE06+D3(BJ)": "Single points on r²SCAN+rVV10's structures, at 510 eV, with the search for lower electronic states. D3 has its published weights, under which its coefficients can jump along a path, so the barriers are HSE06's without it. Only each route's highest saddle was repeated.", "search": "The learned potential PET-MAD-S v1.6.0 and then PET-OMat-S v1.0.0, corrected to this case's 425 r²SCAN+rVV10 points, proposed the structures. From 8 unlike places it found 48 sites and traced 72 paths between sites. Exchange with the surface's atoms isn't covered. Those counts may include copies that differ only by a turn of a methyl group. Every energy here is DFT's, but which sites a saddle joins, and the stability of each point in other directions, rest on that corrected potential. Two uncorrected potentials also relaxed starts on and between the surface's caps, and gave no new low site. Routes that stop at a minimum beneath the surface weren't sought.", "left_out": "The energies have no zero-point or thermal part, and no spin–orbit coupling. The cell is neutral, and the surface has no defects but those named."}, "known_errors": ["Against 87 measured barriers on flat faces, mostly of metals, r²SCAN+rVV10's median error is 26% (0.08 eV), more often too high than too low, which misses our mark of 20%. Between cases that share an adatom or a substrate and differ by over 0.1 eV, it has the right order in 169 of 186 pairs, with a mean error of 47% of the mean difference. The measurements have errors too, and those of different laboratories sometimes differ severalfold. Only 9 of them aren't on metals (Ge(001), Si(001), TiO2(110), graphene), and there the median error is 31% (0.09 eV), or 26% in PBEsol.", "Against 26 measured adsorption energies of metal atoms, nearly all on metals, r²SCAN+rVV10's median error is 26% (0.53 eV; always guessing the measured median gives 15%), and it binds too strongly in 21. That misses our mark of 10%.", "A harder search from other starts, begun on another potential, was made for 19 random cases of this sort (4 slower ones, on the less symmetric faces above all, had not ended, and may do worse). It changed 1 of 18 barriers by over 0.03 eV (+0.12 eV), and 3 more had a value in only one of the searches. Rearranged structures are only met by chance, and it met one over 0.1 eV below the usual search's lowest in 4 of those cases. In one its lowest site was 0.1 eV (3%) lower.", "Thicker or wider slabs of this sort weren't tried with an adatom."], "meanings": "An adsorption energy is from the clean slab and the free atom, and is negative where the atom binds. A barrier for hopping is the highest saddle on the lowest route that was found from the adatom's lowest site to a copy of it, less that site's energy. A structure counts as rearranged, and not as a site, if an atom of the slab has left its place, or if the adatom lies over 2 Å below where it would touch the slab from above (by covalent radii). The capping C isn't counted in that height, so a site may lie between the caps or under them. At a site no such C has come off the slab. Hydrogen isn't counted in that height, and at a site the hydrogens may have turned, and one may have left its atom, by up to 4.2 Å.", "doubts": ["Some of these results are doubtful; see the notes after them."], "energies_eV": {"adsorption energy": {"r²SCAN+rVV10": -3.1, "rev-vdW-DF2": -3.402, "PBEsol": -4.292, "HSE06+D3(BJ)": -2.716}, "adsorption energy in a structure with a surface bond to H opened": {"r²SCAN+rVV10": -2.434, "rev-vdW-DF2": -2.831}, "adsorption energy in the rearranged structure": {"r²SCAN+rVV10": -4.7}}, "not_found": ["r²SCAN+rVV10 has no barrier for hopping in the easiest direction, as its search ended with no route whose site and highest saddle it had both matched to converged ones."], "agreement_between_methods": ["The adsorption energy spans 1.576 eV among these 4 methods, or 47% of their mean size.", "The adsorption energy in a structure with a surface bond to H opened spans 0.397 eV among these 2 methods, or 15% of their mean size.", "They agree on the sign of each energy that more than one of them gives."], "sites_and_saddles_in_r²SCAN+rVV10": {"lowest site": {"nearest_neighbours_A": "1 H at 2.02, 1 H at 2.05, 1 Si at 2.21, 2 Si at 2.29", "height_over_the_clean_slab's_outermost_atom_A": -1.19, "most_displaced_atom_of_the_slab_but_any_H_that_keeps_its_bond": "C, by 0.38 Å", "adatom's_Hirshfeld_moment_muB": 0.33, "cell's_moment_muB": 1.0, "highest_filled_and_lowest_empty_level_at_the_sampled_k_points_from_the_vacuum_eV": {"r²SCAN+rVV10": [-3.34, -3.05], "HSE06+D3(BJ)": [-3.54, -2.77]}, "atoms_around_the_adatom_A": "Rh 0.00 0.00 0.00; H -0.61 1.15 1.54; H 0.84 -1.04 1.55; Si -0.93 -0.53 -1.93; Si -0.75 1.92 -0.99; Si 1.28 -1.61 -1.00; C -0.76 2.10 0.96; C 1.41 -1.78 0.94; H -1.73 -1.82 1.12; H 2.33 1.04 1.18; H 0.02 2.76 1.31; H 1.02 -2.75 1.26; H 2.44 -1.67 1.27; C -2.74 -1.59 0.78; H -2.99 -0.60 1.16; H -1.73 2.45 1.30; Si -2.80 -1.61 -1.12; C 3.02 1.80 0.81; Si 3.09 -0.45 -1.89; Si 1.16 2.91 -1.89; Si 3.05 1.77 -1.10; H 2.67 2.77 1.17; H -3.67 1.50 1.20"}, "rearranged structure": {"energy_over_the_lowest_site_eV": -1.6, "place": "beneath the surface", "nearest_neighbours_A": "3 Si at 2.34, 3 Si at 2.42", "height_over_the_clean_slab's_outermost_atom_A": -3.12, "most_displaced_atom_of_the_slab_but_any_H_that_keeps_its_bond": "Si, by 0.12 Å", "adatom's_Hirshfeld_moment_muB": 0.0, "atoms_around_the_adatom_A": "Rh 0.00 0.00 0.00; Si 2.02 -1.17 0.03; Si 0.00 2.34 0.03; Si -2.02 -1.17 0.03; Si 1.94 1.11 0.92; Si -0.01 -2.24 0.92; Si -1.94 1.13 0.92; Si 0.00 0.00 -3.07; Si 0.00 2.25 -2.32; Si 1.95 -1.12 -2.32; Si -1.95 -1.13 -2.32; H 1.47 0.26 3.21; H -0.51 -1.41 3.21; H -0.97 1.15 3.21; C 1.99 1.14 2.82; C 0.00 -2.29 2.82; C -1.99 1.15 2.82; H -2.49 0.26 3.20; H 1.47 2.03 3.20; H 1.02 -2.29 3.21"}, "structure with a surface bond to H opened": {"found": "Apart from the search, by a relaxation that began with the atom inside such a bond. Here one C–H bond has gone from 1.09 to 2.07 Å, with that H 1.59 Å from the adatom. Any other method relaxed this structure.", "nearest_neighbours_A": "1 H at 1.59, 1 H at 1.94, 1 C at 2.11, 1 C at 2.37, 1 Si at 2.41, 2 Si at 2.45", "height_over_the_clean_slab's_outermost_atom_A": -0.82, "most_displaced_atom_of_the_slab_but_any_H_that_keeps_its_bond": "H, by 0.95 Å, with its neighbours 1 Rh at 1.59 Å", "adatom's_Hirshfeld_moment_muB": 0.0, "atoms_around_the_adatom_A": "Rh 0.00 0.00 0.00; H 0.36 0.04 1.55; H -1.50 0.00 1.23; C 2.05 -0.24 0.40; C -2.32 -0.13 0.46; Si 0.00 1.06 -2.17; Si -1.97 -0.22 -1.44; Si 1.97 -0.25 -1.43; H 0.12 -2.49 0.80; H 2.26 -1.16 0.94; H 2.51 0.62 0.90; H 0.68 2.61 0.85; H -2.81 -1.05 0.75; H -3.00 0.71 0.65; H -1.01 3.05 0.84; C -0.03 3.33 0.44; C -0.13 -3.49 0.43; Si -0.03 3.26 -1.45; Si -0.04 -3.50 -1.46; Si 1.89 -2.41 -2.29; Si -1.96 -2.40 -2.26; H -1.14 -3.72 0.76; H 2.82 2.96 0.81; H -3.11 2.66 0.87"}}, "clean_surface": {"band_edges_on_a_Γ_centred_3x3_mesh_from_the_vacuum_eV": {"r²SCAN+rVV10": [-3.96, -2.72], "HSE06+D3(BJ)": [-4.23, -2.56]}, "the_same_at_the_k_points_of_the_adatom's_runs,_which_can_miss_the_edges": {"r²SCAN+rVV10": [-3.96, -2.73], "HSE06+D3(BJ)": [-4.23, -2.56]}}, "free_atom": {"moment_muB": {"r²SCAN+rVV10": 3.0, "rev-vdW-DF2": 3.0, "PBEsol": 3.0, "HSE06+D3(BJ)": 3.0}}, "notes_on_the_results": {"doubts": ["The search's lowest site opens no bond of the surface's caps. A separate start, with the atom inside one of the surface's bonds to H, ended with one C–H bond open, 0.67 eV higher in r²SCAN+rVV10. That is only a local minimum, and other such structures, which can be far lower, weren't sought.", "The search in r²SCAN+rVV10 stopped at its limit of paths or time, with rival routes untraced, so a barrier may be too high.", "The search met a structure in which the atom has gone beneath the surface, or displaced or reacted with its atoms, and which is 1.60 eV lower in r²SCAN+rVV10. So any barriers are those of a metastable adatom, and the barrier to that structure, which wasn't calculated, may be lower.", "In r²SCAN+rVV10 the rearranged structure has partly filled or nearly touching levels, so the energy and moment there may depend on the cell and the k-mesh, and no polaron was sought."]}, "run_times": ["r²SCAN+rVV10 relaxation of a clean slab (99 atoms): 86 s on 16 vCPUs (AMD EPYC).", "search for sites and paths on the learned potential PET-MAD-S v1.6.0 (100 atoms): 478 s on 8 vCPUs (Intel Xeon).", "r²SCAN+rVV10 single points that steer the search in the DFT code, 45 runs (100 atoms): 75 to 388 s each on 16 vCPUs (AMD EPYC, AMD EPYC 9755, Intel Xeon, Intel Xeon 6975P-C).", "search for sites and paths on the learned potential PET-OMat-S v1.0.0, corrected to the DFT points so far, 2 runs (100 atoms): 11,370 to 12,661 s each on 8 vCPUs (AMD EPYC, Intel Xeon).", "search for sites and paths on the learned potential PET-OMat-S v1.0.0, corrected to the DFT points so far, 10 runs (100 atoms): 1,743 to 13,071 s each on 16 vCPUs (AMD EPYC, Intel Xeon).", "r²SCAN+rVV10 points that settle a minimum, and its search for lower states, in the DFT code, 14 runs (100 atoms): 208 to 662 s each on 16 vCPUs (AMD EPYC, AMD EPYC 9755, Intel Xeon).", "r²SCAN+rVV10 points that settle a saddle, and its search for lower states, in the DFT code, 12 runs (100 atoms): 159 to 1,227 s each on 16 vCPUs (AMD EPYC, AMD EPYC 9755, Intel Xeon, Intel Xeon 6975P-C).", "search for sites between the caps, on the learned potential PET-MAD-S v1.6.0 (100 atoms): 209 s on 16 vCPUs (AMD EPYC).", "search for sites between the caps, on the learned potential PET-OMat-S v1.0.0 (100 atoms): 123 s on 16 vCPUs (Intel Xeon).", "r²SCAN+rVV10 single points that steer the search in the DFT code, 38 runs (100 atoms): 11 to 29 s each on one H100.", "r²SCAN+rVV10 points that settle a minimum, and its search for lower states, in the DFT code, 11 runs (100 atoms): 33 to 83 s each on one H100.", "r²SCAN+rVV10 points that settle a saddle, and its search for lower states, in the DFT code, 12 runs (100 atoms): 31 to 115 s each on one H100.", "r²SCAN+rVV10 single point of a clean slab, with the search for lower states, in the DFT code (99 atoms): 66 s on 16 vCPUs (AMD EPYC).", "r²SCAN+rVV10 states of a free atom in the DFT code (1 atoms): 51 s on 8 vCPUs (AMD EPYC).", "r²SCAN+rVV10 single point of a clean slab, for its band edges, in the DFT code (99 atoms): 8 s on one H200.", "rev-vdW-DF2 relaxation of a clean slab, 2 runs (99 atoms): 27 to 141 s each on 16 vCPUs (AMD EPYC).", "rev-vdW-DF2 points that settle a minimum, and its search for lower states, in the DFT code, 2 runs (100 atoms): 36 to 52 s each on one H100.", "PBEsol relaxation of a clean slab, 2 runs (99 atoms): 20 to 105 s each on 16 vCPUs (AMD EPYC, Intel Xeon).", "PBEsol points that settle a minimum, and its search for lower states, in the DFT code, 2 runs (100 atoms): 43 to 47 s each on one H100.", "rev-vdW-DF2 single point of a clean slab, with the search for lower states, in the DFT code (99 atoms): 82 s on 16 vCPUs (AMD EPYC).", "rev-vdW-DF2 states of a free atom in the DFT code (1 atoms): 38 s on 8 vCPUs (AMD EPYC).", "PBEsol single point of a clean slab, with the search for lower states, in the DFT code (99 atoms): 137 s on 16 vCPUs (Intel Xeon).", "PBEsol states of a free atom in the DFT code (1 atoms): 18 s on 8 vCPUs (AMD EPYC).", "HSE06+D3(BJ) single point of a clean slab, with the search for lower states, in the DFT code (99 atoms): 576 s on 32 vCPUs (AMD EPYC 9755).", "HSE06+D3(BJ) states of a free atom in the DFT code (1 atoms): 57 s on 8 vCPUs (AMD EPYC).", "HSE06+D3(BJ) single point of a clean slab, for its band edges, in the DFT code (99 atoms): 78 s on 32 vCPUs (AMD EPYC 9755).", "HSE06+D3(BJ) single points, with the search for lower states, in the DFT code (100 atoms): 42 s on one H100."]}